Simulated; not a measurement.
{"formula": "C20H14ClN", "space_group": "P-1", "property": "electric field gradients and quadrupole couplings", "method": {"name": "r²SCAN+rVV10", "program": "dft", "known_error": "In our tests on 74 crystals, 83 quadrupole couplings of various elements lay typically 10% from the measured ones, and within 25% four times in five, though small ones can be far off."}, "notes": ["The gradients are for atoms at rest. Vzz is the tensor's principal value of largest size. A coupling is the size of eQVzz/h, for the isotope's tabulated quadrupole moment Q (Stone, IAEA, INDC(NDS)-0833, 2021). A site's number counts its element's sites in the structure's order.", "Our tests had no ²H, and no ¹⁴N in a molecule. Where water or a CH₃, NH₃ or NH₄ group turns, a measured coupling is an average, and can be far smaller.", "The remaining notes are on the crystal's structure and ground state.", "In a crystal of molecules, the gap in r²SCAN+rVV10 was typically 35 to 45% narrower than by G₀W₀ in our tests."], "caution": "Some of these results are doubtful; see the notes after them.", "values": {"sites": {"C1": {"Vzz_1e21_V_per_m2": 2.86, "asymmetry": 0.16}, "C2": {"Vzz_1e21_V_per_m2": 2.62, "asymmetry": 0.21}, "C3": {"Vzz_1e21_V_per_m2": 2.37, "asymmetry": 0.46}, "C4": {"Vzz_1e21_V_per_m2": 2.99, "asymmetry": 0.12}, "C5": {"Vzz_1e21_V_per_m2": 3.0, "asymmetry": 0.08}, "C6": {"Vzz_1e21_V_per_m2": 2.5, "asymmetry": 0.19}, "C7": {"Vzz_1e21_V_per_m2": 2.66, "asymmetry": 0.24}, "C8": {"Vzz_1e21_V_per_m2": 2.96, "asymmetry": 0.35}, "C9": {"Vzz_1e21_V_per_m2": 2.48, "asymmetry": 0.18}, "C10": {"Vzz_1e21_V_per_m2": 3.1, "asymmetry": 0.12}, "C11": {"Vzz_1e21_V_per_m2": 0.56, "asymmetry": 0.43}, "C12": {"Vzz_1e21_V_per_m2": 2.84, "asymmetry": 0.1}, "C13": {"Vzz_1e21_V_per_m2": 2.58, "asymmetry": 0.4}, "C14": {"Vzz_1e21_V_per_m2": 3.08, "asymmetry": 0.23}, "C15": {"Vzz_1e21_V_per_m2": 2.09, "asymmetry": 0.08}, "C16": {"Vzz_1e21_V_per_m2": 2.25, "asymmetry": 0.97}, "C17": {"Vzz_1e21_V_per_m2": 3.27, "asymmetry": 0.13}, "C18": {"Vzz_1e21_V_per_m2": 3.18, "asymmetry": 0.12}, "C19": {"Vzz_1e21_V_per_m2": -3.62, "asymmetry": 0.84}, "C20": {"Vzz_1e21_V_per_m2": 3.06, "asymmetry": 0.12}, "H1": {"Vzz_1e21_V_per_m2": 2.91, "asymmetry": 0.07, "isotope": "2H", "quadrupole_coupling_size_MHz": 0.201, "highest_NQR_line_MHz": 0.154}, "H2": {"Vzz_1e21_V_per_m2": 2.87, "asymmetry": 0.07, "isotope": "2H", "quadrupole_coupling_size_MHz": 0.198, "highest_NQR_line_MHz": 0.152}, "H3": {"Vzz_1e21_V_per_m2": 2.85, "asymmetry": 0.07, "isotope": "2H", "quadrupole_coupling_size_MHz": 0.197, "highest_NQR_line_MHz": 0.151}, "H4": {"Vzz_1e21_V_per_m2": 2.81, "asymmetry": 0.03, "isotope": "2H", "quadrupole_coupling_size_MHz": 0.195, "highest_NQR_line_MHz": 0.147}, "H5": {"Vzz_1e21_V_per_m2": 2.76, "asymmetry": 0.03, "isotope": "2H", "quadrupole_coupling_size_MHz": 0.191, "highest_NQR_line_MHz": 0.144}, "H6": {"Vzz_1e21_V_per_m2": 2.9, "asymmetry": 0.06, "isotope": "2H", "quadrupole_coupling_size_MHz": 0.2, "highest_NQR_line_MHz": 0.153}, "H7": {"Vzz_1e21_V_per_m2": 2.93, "asymmetry": 0.08, "isotope": "2H", "quadrupole_coupling_size_MHz": 0.202, "highest_NQR_line_MHz": 0.156}, "H8": {"Vzz_1e21_V_per_m2": 2.73, "asymmetry": 0.06, "isotope": "2H", "quadrupole_coupling_size_MHz": 0.189, "highest_NQR_line_MHz": 0.145}, "H9": {"Vzz_1e21_V_per_m2": 2.84, "asymmetry": 0.06, "isotope": "2H", "quadrupole_coupling_size_MHz": 0.196, "highest_NQR_line_MHz": 0.15}, "H10": {"Vzz_1e21_V_per_m2": 2.89, "asymmetry": 0.06, "isotope": "2H", "quadrupole_coupling_size_MHz": 0.2, "highest_NQR_line_MHz": 0.153}, "H11": {"Vzz_1e21_V_per_m2": 2.84, "asymmetry": 0.06, "isotope": "2H", "quadrupole_coupling_size_MHz": 0.196, "highest_NQR_line_MHz": 0.15}, "H12": {"Vzz_1e21_V_per_m2": 2.81, "asymmetry": 0.04, "isotope": "2H", "quadrupole_coupling_size_MHz": 0.194, "highest_NQR_line_MHz": 0.147}, "H13": {"Vzz_1e21_V_per_m2": 2.87, "asymmetry": 0.06, "isotope": "2H", "quadrupole_coupling_size_MHz": 0.198, "highest_NQR_line_MHz": 0.152}, "H14": {"Vzz_1e21_V_per_m2": 2.9, "asymmetry": 0.05, "isotope": "2H", "quadrupole_coupling_size_MHz": 0.201, "highest_NQR_line_MHz": 0.153}, "N": {"Vzz_1e21_V_per_m2": -9.44, "asymmetry": 0.22, "isotope": "14N", "quadrupole_coupling_size_MHz": 4.67, "highest_NQR_line_MHz": 3.75}, "Cl": {"Vzz_1e21_V_per_m2": 34.1, "asymmetry": 0.12, "Vzz_axis": "towards a neighbouring C", "isotope": "35Cl", "quadrupole_coupling_size_MHz": 67.3, "highest_NQR_line_MHz": 33.7}}}, "structure": {"cell": {"a": 5.535, "b": 10.324, "c": 13.28, "alpha": 103.06, "beta": 89.46, "gamma": 102.05}, "sites": [["C", "2i", 0.0332, 0.1857, 0.2848], ["C", "2i", 0.0437, 0.5806, 0.2521], ["C", "2i", 0.0218, 0.2829, 0.5802], ["C", "2i", 0.0561, 0.7764, 0.5301], ["C", "2i", 0.1131, 0.6336, 0.3561], ["C", "2i", 0.108, 0.2518, 0.3889], ["C", "2i", 0.1928, 0.2146, 0.2059], ["C", "2i", 0.1589, 0.3877, 0.7912], ["C", "2i", 0.2023, 0.9086, 0.7338], ["C", "2i", 0.2271, 0.2522, 0.6227], ["C", "2i", 0.2337, 0.4396, 0.9037], ["C", "2i", 0.2919, 0.3033, 0.727], ["C", "2i", 0.3234, 0.9201, 0.2401], ["C", "2i", 0.3375, 0.3439, 0.4104], ["C", "2i", 0.29, 0.9884, 0.832], ["C", "2i", 0.3525, 0.9205, 0.6478], ["C", "2i", 0.4178, 0.3043, 0.2293], ["C", "2i", 0.4109, 0.9941, 0.3371], ["C", "2i", 0.4774, 0.9291, 0.1568], ["C", "2i", 0.4913, 0.3698, 0.3321], ["H", "2i", 0.1409, 0.1655, 0.1257], ["H", "2i", 0.1489, 0.5137, 0.2045], ["H", "2i", 0.141, 0.8546, 0.2283], ["H", "2i", 0.1631, 0.5301, 0.9381], ["H", "2i", 0.1631, 0.3622, 0.9472], ["H", "2i", 0.2723, 0.6092, 0.3884], ["H", "2i", 0.1786, 0.9853, 0.8991], ["H", "2i", 0.3368, 0.1885, 0.5744], ["H", "2i", 0.3019, 0.9858, 0.4044], ["H", "2i", 0.3925, 0.3934, 0.4901], ["H", "2i", 0.3308, 0.5604, 0.6508], ["H", "2i", 0.4346, 0.4641, 0.9146], ["H", "2i", 0.4506, 0.278, 0.7589], ["H", "2i", 0.5394, 0.3242, 0.1676], ["N", "2i", 0.2768, 0.8543, 0.548], ["Cl", "2i", 0.3707, 0.8294, 0.0348]], "relaxed_in": "r²SCAN+rVV10", "starting_structure": "a measured one from the Crystallography Open Database"}, "ground_state": {"method": "r²SCAN+rVV10", "program": "dft", "energy_above_hull_meV_per_atom": 202, "magnetic_order": "none"}, "notes_on_the_results": {"notes": ["By Löwdin's projections, Cl's p orbital along the axis of Vzz holds 1.29 electrons, and the two across it 1.94 each on average. These counts move charge from anions to cations, so they compare only between sites with like neighbours, and to about 0.03 electron. In our tests such counts followed large changes of a gradient, but not always those of about 10%.", "Where the asymmetry is near 1, Vzz's sign and axis say little.", "The remaining notes are on the crystal's structure and ground state.", "Its volume ends 7% smaller than in the measured structure from which it began. The calculation leaves out thermal and zero-point expansion."]}, "run_times": {"this_property": ["r²SCAN+rVV10 single point with electric field gradients (72 atoms, 72 k-points): 27 s on 16 vCPUs (AMD EPYC).", "r²SCAN+rVV10 single point (72 atoms, 72 k-points): 51 s on 16 vCPUs (AMD EPYC).", "Together these used 21 vCPU-minutes."]}}